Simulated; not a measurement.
{"formula": "VFe2Ir", "space_group": "P4/mmm", "property": "Mössbauer parameters", "of": {"nucleus": "193Ir"}, "method": {"name": "r²SCAN", "program": "dft", "known_error": "These runs use the DFT code's usual PAW data, as the ground state did."}, "notes": ["The hyperfine field rests on the calculated magnetic order, leaves out its orbital and dipolar parts, which can be as large, and isn't given as a value. It has hardly been tested at this nucleus, and may be several times off.", "Spin–orbit coupling is left out, which can move the gradients at and beside Ir. In our tests it moved some heavy elements' by next to nothing, and Bi's in Bi₂Se₃ by over half.", "The gradients are those of the magnetic state, whose order, uneven filling of the orbitals or slight distortion can give a site a gradient or an asymmetry that the structure's symmetry forbids.", "The remaining notes are on the crystal's structure and ground state.", "r²SCAN puts the magnetic metals Cr, Fe and Co too low in energy beside many of their compounds, so one that has been made can seem unstable, most of all where that element is among its competing phases.", "r²SCAN can give a metal moments that are too large, or that the real one lacks, and can choose the wrong order."], "values": {"sites": {"Ir": {"isomer_shift_mm_per_s": 1.34, "quadrupole_splitting_mm_per_s": -1.39, "Vzz_1e21_V_per_m2": -9.04, "asymmetry": 0, "Vzz_axis": "along c", "contact_hyperfine_field_T": null}}}, "structure": {"cell": {"a": 3.707, "c": 3.738}, "sites": [["V", "1a", 0, 0, 0], ["Fe", "2e", 0, 0.5, 0.5], ["Ir", "1c", 0.5, 0.5, 0]], "relaxed_in": "r²SCAN", "starting_structure": "a calculated one from the Alexandria database"}, "ground_state": {"method": "r²SCAN", "program": "dft", "energy_above_hull_meV_per_atom": 76, "magnetic_order": "ferrimagnetic"}, "notes_on_the_results": {"notes": ["The parameters are for atoms at rest. Velocities are for the γ ray of 73 keV. The splitting has the sign of eQVzz, for the ground level's tabulated quadrupole moment Q of +751 mb (Stone, IAEA, INDC(NDS)-0833, 2021).", "At Ir the calculation gives a contact hyperfine field of −71.0 T, counted as positive along the crystal's net spin moment.", "By Löwdin's projections in the DFT code, Ir's d orbitals hold 8.11 electrons, and dxy + dx²−y² − (dxz + dyz)/2 − dz² is −0.04, with z along the axis of Vzz. These counts move charge from anions to cations, so they compare only between sites with like neighbours, and to about 0.03 electron. A positive imbalance makes Vzz more positive, but uneven p orbitals, which aren't counted, often outweigh it.", "The isomer shift is against Ir metal, from the density at the nucleus by a straight line that is fitted to the measured shifts of 7 sites. So few sites make the known error itself unsure, and five of them are complex ions, which we calculated in salts of our own choice."]}, "run_times": {"this_property": ["r²SCAN single point with electric field gradients (4 atoms, 18,522 k-points, spin-polarised): 5.9 min on 4 vCPUs (Intel Xeon).", "r²SCAN single point with electric field gradients on a coarser k-mesh as a check (4 atoms, 7,260 k-points, spin-polarised): 70 s on 4 vCPUs (Intel Xeon).", "r²SCAN single point (4 atoms, 3,888 k-points, spin-polarised): 78 s on 4 vCPUs (AMD EPYC).", "Together these used 34 vCPU-minutes."]}}